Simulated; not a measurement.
{"formula": "CsIrHBr6", "space_group": "P1", "property": "magnetic ground state among collinear orders", "method": {"name": "r²SCAN+rVV10", "program": "The DFT code, and the DFT code for spin–orbit coupling, in r²SCAN's locally collinear form", "known_error": "On insulators without a U in our tests, it told rightly whether a magnet has a net moment or is an antiferromagnet in 124 of 135, missed measured ordered moments by 0.4 μB on average, and gave an order to 9 of 22 that really have none. Its competing phases and elements may have used any of our builds. Put on one zero, their energies agreed within 0.13 meV per atom in nine of ten, but about one magnetic run in fifty ended in another state."}, "notes": ["The moments are spins alone, and a site's is that within a sphere whose radius is about 0.4 of its atom's shortest bond. That holds only a third to three quarters of a 4d or 5d ion's spin.", "A label such as Br1 counts that element's sites, in the structure's order.", "The values with spin–orbit coupling rest on a further run, with no atom moved and the spins started along c. All the others leave it out.", "The ground state's two gaps alone don't show whether spin–orbit coupling has inverted the bands.", "Without a U, the gap in r²SCAN+rVV10 of a compound with moments on an open d shell can be several times too narrow.", "The magnetic orders were compared without spin–orbit coupling, which is strong on Ir, and can change which is lowest."], "caution": "Some of these results are doubtful; see the notes after them.", "structure": {"cell": {"a": 6.024, "b": 6.499, "c": 7.225, "alpha": 89.3, "beta": 91.65, "gamma": 94.62}, "sites": [["Cs", "1a", 0, 0, 0], ["Ir", "1a", 0.7576, 0.326, 0.4993], ["H", "1a", 0.3048, 0.5511, 0.4034], ["Br", "1a", -0.0087, 0.4955, 0.7502], ["Br", "1a", 0.0179, 0.5016, 0.2692], ["Br", "1a", 0.5106, 0.1567, 0.7247], ["Br", "1a", 0.5323, 0.1792, 0.2351], ["Br", "1a", 0.5289, 0.6361, 0.4939], ["Br", "1a", 0.9856, 0.0289, 0.5031]], "relaxed_in": "r²SCAN+rVV10", "starting_structure": "a calculated one from the Alexandria database"}, "values": {"magnetic_order": "antiferromagnetic", "kind_of_order_is_decided_in_this_method": true, "net_moment_μB_per_formula_unit": 0.0, "site_moments_μB": {"Ir": [0.41, -0.41], "Br1": [0.04, -0.04], "Br3": [0.09, -0.09], "Br4": [0.05, -0.05], "Br6": [0.06, -0.06]}, "with_spin_orbit": {"sizes_of_spin_moments_μB": {"Ir": 0.03}}, "without_it_on_the_same_k_points": {"sizes_of_spin_moments_μB": {"Ir": 0.42}}, "list_of_orders": [{"order": "the ground state's order (spins opposed in none of the Ir–Ir pairs at 6.01 Å, all at 6.47 Å and all at 7.26 Å)", "energy_meV_per_magnetic_atom": -2.1}, {"order": "spins opposed in none of the Ir–Ir pairs at 6.01 Å, none at 6.47 Å and all at 7.26 Å", "energy_meV_per_magnetic_atom": -1.9}, {"order": "spins opposed in none of the Ir–Ir pairs at 6.01 Å, half at 6.47 Å and all at 7.26 Å", "energy_meV_per_magnetic_atom": -1.6}, {"order": "parallel spins", "energy_meV_per_magnetic_atom": 0}, {"order": "spins opposed in all of the Ir–Ir pairs at 6.01 Å, all at 6.47 Å and all at 7.26 Å (0.3 μB on Ir)", "energy_meV_per_magnetic_atom": 7.9}]}, "ground_state": {"method": "r²SCAN+rVV10", "program": "The DFT code, and the DFT code for spin–orbit coupling, in r²SCAN's locally collinear form", "energy_above_hull_meV_per_atom": 85}, "notes_on_the_results": {"notes": ["By their coarse meshes of k-points, the list's energies can be several meV off.", "Spins are parallel out to 6.02 Å, and opposed in all of the Ir–Ir pairs at 6.50 Å and in all at 7.23 Å. The spins form alternating (011) layers, 4.8 Å apart. With its spins parallel, the net moment is 1.00 μB per formula unit, which counts the spin outside the spheres too.", "This is the lowest state found from 15 collinear starts. The list's distances and energies, per Ir, are from rougher runs with fewer k-points, on the structure relaxed from parallel spins. With the two compared states relaxed and with the full k-points, this state lies 4.0 meV per Ir below parallel spins. The list leaves out further states, from +2.8 up.", "The two runs' gaps are 0.30 eV with the coupling and 0.15 eV without it. The gap with the coupling is given as it stands, so its difference from the ground state's own gap includes the change of PAW data. The spins' common axis was held where it started, and another may be lower in energy.", "With spin–orbit coupling, Ir's spin density can point many ways within each atom, and r²SCAN has no unique form for that. The run with it takes the locally collinear form, which follows the spin's direction at each point. The gap and Ir's spin can depend strongly on that choice, and on the code. The projected form, which is the DFT code's default and takes only the spin along one axis, tends to give narrower gaps, and the multicollinear form wider ones. None is known to be the most accurate.", "The integral of the spin density's size, whatever its direction, is 0.94 μB per formula unit with the coupling and 0.97 without it."]}}